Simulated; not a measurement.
{"property": "adsorption energy", "adsorbate": "C2H6", "adsorbate_name": "ethane", "adsorbate_formula": "C2H6", "surface": "TiN(111), with a full layer of NH in the places of the next N", "series": ["Adsorption of ethyl compounds, EtX, on TiN(111), with a full layer of NH in the places of the next N, changing the head group X", "Adsorption of the C2 hydrocarbons on TiN(111), with a full layer of NH in the places of the next N, changing the order of the C–C bond", "Adsorption of C2H6 on NHx-ended nitrides, changing the nitride", "Adsorption of C2H6 on TiN(111), changing how the surface is ended"], "definition": "The energy of the slab with one adsorbate, less those of the relaxed clean slab and the free adsorbate, so that a negative one means binding. It has no zero-point, thermal or spin–orbit term.", "method": "Plane-wave PAW DFT, with a dipole correction and Gaussian smearing of 0.2 eV, extrapolated to none. r²SCAN+rVV10 relaxed the slabs at a cutoff of 570 eV with a shifted 2×2 mesh, and their energies are single points with a shifted 3×3 mesh. rev-vdW-DF2 and vdW-DF2 each relaxed the lowest structure and its references again, with no search of its own (so a looser form may be lower in it) and with the slab scaled to its own lattice, at 510 eV (570 for vdW-DF2). The free adsorbate is in a box, at Γ with 0.01 eV of smearing. The DFT code's cutoffs are the middle of a smooth edge, and its single points have its search for lower electronic states. The slab's runs have no spin.", "slab": "The slab was cut from the bulk crystal, with 7 atomic layers, of which 4 are Ti. The lowest 3 are held at the bulk's places. A held layer of O covers its back. Its cell has 48 Ti, 48 N, 12 H and 12 O, and one adsorbate on one side, which is 1.08 per nm².", "search": "The learned potential PET-MAD with D3 and another learned potential proposed poses from 240 starts and 48 further moves. DFT took a few steps in 10 trials, and went on to relax 4. The search was for the whole molecule, and didn't look for its reactions, whose products may lie much lower. Starts were put in contact, so a barrier may lie between the gas and a structure here.", "known_errors": "This sort of face wasn't checked against measurements. On others r²SCAN+rVV10 mostly bound small adsorbates too strongly, with mean errors of 23% for atoms, radicals and CO on bare metals, 31% for other molecules there and 41% on bare conducting compounds. Against the RPA on its own structures, on Cu, Ru, Mo and TiN, r²SCAN+rVV10 bound molecules more strongly by 0.42 eV on average (44%, in 38 cases), and atoms and radicals by 0.45 eV (12%, in 17). rev-vdW-DF2 did so by 21% and 13%. In 70 random cases, two searches that were at least as thorough as this one differed by over 0.05 eV in five (by up to 1.2 eV, or about 50%), and in a sixth only one of them found a minimum with the molecule whole. So a lower structure is missed in a few per cent or more. In 25 cases, 1.3 to 2 times the area moved the energy by 0.02 eV on average (1%), and 0.19 at most. On ten metallic faces two more held layers moved CO's and O's energies by 0.06 eV on average (2%), and by 0.13 at most.", "notes": ["The full, ordered layer is an idealised ending."], "adsorption_energy_eV": {"r²SCAN+rVV10": -0.23, "rev-vdW-DF2": -0.2, "vdW-DF2": -0.22}, "agreement": "The 3 functionals agree on the sign. They span 0.03 eV, or 13% of r²SCAN+rVV10's value.", "in_r²SCAN+rVV10": {"geometry": {"about": "A bond here is a distance within 0.4 Å of the sum of two covalent radii, or 0.3 Å with H.", "binding": "No atom of it is within bonding distance of the surface, and it has no ordinary hydrogen bond.", "pair_that_comes_nearest_to_a_bond_ang": {"adsorbate H to surface H": 2.18}, "height_of_its_lowest_C_over_the_outermost_N_ang": 3.32, "its_most_changed_bonds_free_and_adsorbed_ang": {"C–H": [[1.091, 1.093], [1.091, 1.093], [1.091, 1.092], [1.091, 1.092]], "C–C": [[1.522, 1.523]]}, "largest_move_in_the_slab_but_for_H_ang": {"Ti": 0.01}, "shortest_distance_to_its_periodic_images_ang": 7.77}, "parts_of_the_energy_eV": {"straining_the_slab": 0.0, "straining_the_adsorbate": 0.0, "joining_the_two_in_those_shapes": -0.23}, "rVV10's_term_within_the_whole_eV": -0.17, "bader_charges_e": {"net_on_the_adsorbate's_atoms": -0.01}, "dipole_of_the_free_adsorbate_debye": 0.0, "work_function_clean_and_covered_eV": [2.49, 2.5], "structure": {"about": "In Å, from the slab's nearest atom, with z along the outward normal.", "cell_ang": [[10.347, 0.0, 0.0], [-5.174, 8.961, 0.0], [0.0, 0.0, 31.0]], "adsorbate": ["C -1.80 3.19 2.31", "C -1.04 1.87 2.31", "H -2.78 3.08 1.82", "H -1.26 3.97 1.77", "H -1.98 3.56 3.32", "H -0.87 1.51 1.30", "H -1.58 1.10 2.86", "H -0.06 1.98 2.79"], "nearest_atoms_of_the_slab": ["H 0.00 0.00 0.00", "H 0.00 3.05 0.00", "H -2.65 1.53 0.00", "H -2.63 4.54 0.00", "N -0.02 0.06 -1.01", "N -2.61 1.55 -1.01", "N -0.02 3.05 -1.01", "H -0.03 6.03 0.00", "H -5.21 3.04 0.00", "N -2.61 4.54 -1.01", "H 2.56 1.54 0.00", "H -2.61 -1.44 0.00", "N -0.02 6.03 -1.01", "N -5.20 3.04 -1.01", "Ti -1.75 0.06 -2.08", "Ti 0.84 1.55 -2.08", "Ti -1.75 3.05 -2.08"]}}, "as_the_other_functionals_relaxed_it": {"rev-vdW-DF2": {"lattice_longer_by_percent": 0.1, "distance_from_its_H_to_H_ang": 2.25}, "vdW-DF2": {"lattice_longer_by_percent": 2.5, "distance_from_its_H_to_H_ang": 2.31}}, "orbital_levels_from_the_vacuum_eV": {"about": "An empty level within 1.2 eV of the vacuum is left out.", "r²SCAN+rVV10": {"free_adsorbate": {"highest_filled": -8.42}}}, "runs_below": "They are those on the slab with its adsorbate, and any that ran out of memory. The references' had like inputs, and are left out with their warnings. The first steps were stopped after six on purpose, which the DFT code can call a failure.", "run_times": ["relaxations with a learned potential, and not DFT (128 atoms): 19 s on one shared H100.", "search for poses with the learned potential PET-MAD-S 1.6.0 and D3 (128 atoms): 1,280 s on 16 vCPUs (AMD EPYC).", "r²SCAN+rVV10 first steps from several poses in the DFT code, 3 runs (128 atoms): 780 to 1,478 s each on 8 vCPUs (AMD EPYC).", "r²SCAN+rVV10 relaxation, 3 runs (128 atoms): 137 to 175 s each on 8 vCPUs (AMD EPYC).", "run in the DFT code that needed more memory, 2 runs: 398 to 734 s each on 8 vCPUs (AMD EPYC, Intel Xeon).", "r²SCAN+rVV10 single point (128 atoms): 348 s on 16 vCPUs (AMD EPYC).", "r²SCAN+rVV10 single point, 3 runs (128 atoms): 490 to 901 s each on 8 vCPUs (Intel Xeon).", "rev-vdW-DF2 relaxation (128 atoms): 293 s on 8 vCPUs (AMD EPYC).", "rev-vdW-DF2 single point (128 atoms): 208 s on 8 vCPUs (AMD EPYC).", "vdW-DF2 relaxation (128 atoms): 905 s on 8 vCPUs (AMD EPYC).", "vdW-DF2 single point (128 atoms): 220 s on 8 vCPUs (AMD EPYC)."]}